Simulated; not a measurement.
{"formula": "ScMgPt2", "space_group": "P4/mmm", "property": "optical response and colour of a metal", "method": {"name": "r²SCAN", "program": "dft", "known_error": "In our tests on 21 metals, its reflectance near 633 nm missed the measured one by 4 percentage points in the median, but by 19 to 28 in copper, TiN and AuAl₂, and in an earlier test by 38 in VN."}, "notes": ["The spectrum is that of independent particles, without local fields or spin–orbit coupling. The free electrons' damping isn't calculated, but taken as 0.1 eV. The transitions between bands are smeared by 0.1 eV, and their lifetimes, which would smooth peaks and dips, are left out.", "A reflectance is a flat surface's at normal incidence, and the colour is that of its mirror reflection in daylight. They and ε are means over polarisations. The film is free-standing and has that mean ε, and the sunlight is AM1.5G. The sphere is far smaller than the wavelength, and a value for a range is a mean over photon energy.", "The lowest plasmon is taken as the first energy at which ε₁ rises through zero with an ε₂ under 2, or under 5 if that zero is sharp. The strongest peak of energy loss can lie far higher. Over 8 eV ε₁ often grazes zero, so the plasmon can be many eV wide, and another zero could have counted. Its energy hasn't been tested against measurement."], "values": {"unscreened_plasma_energy_of_free_electrons_eV": 5.76, "least_unscreened_plasma_energy_over_polarisations_eV": 2.38, "polarisation_of_plasmon_and_onset": "across c", "lowest_plasmon_eV": 12.41, "interband_onset_eV": null, "reflectance_percent": {"450 nm": 54, "550 nm": 63, "633 nm": 64, "650 nm": 63}, "permittivity_at_633_nm": {"ε1": -7.1, "ε2": 24}, "interband_ε2": {"0.5 eV": 23, "0.75 eV": 37, "1 eV": 37, "1.25 eV": 21, "1.5 eV": 23, "2 eV": 23, "3 eV": 8.4, "5 eV": 10}, "plasmonic_quality_−ε1/ε2_at_633_nm": 0.3, "colour_CIELAB": {"L*": 83, "a*": -1, "b*": 8, "C*": 8}, "sunlight_absorbed_by_an_opaque_piece_percent": 35, "daylight_through_a_10_nm_film_percent": 25, "width_of_hyperbolic_range_eV": 0.1, "absorption_of_a_small_sphere_in_water_um2_per_um3": {"400 to 700 nm": 21, "700 to 1350 nm": 5.5}, "mean_interband_ε2_from_800_to_2500_nm": 30}, "structure": {"cell": {"a": 3.338, "c": 5.963}, "sites": [["Sc", "1a", 0, 0, 0], ["Mg", "1b", 0, 0, 0.5], ["Pt", "2h", 0.5, 0.5, 0.2544]], "relaxed_in": "r²SCAN", "starting_structure": "a calculated one from the Open Quantum Materials Database"}, "ground_state": {"method": "r²SCAN", "program": "dft", "energy_above_hull_meV_per_atom": 0, "magnetic_order": "none"}, "notes_on_the_results": {"notes": ["The free electrons' plasma energy is 5.76 eV (6.8 across c and 2.4 along c). The plasmon is given for light polarised across c, where the crystal conducts best. That polarisation's ε₁ first rises through zero at 1.32 eV, but with an ε₂ of 13 that is too damped to count as a plasmon. The lowest zero that is sharp, or has little loss, is the plasmon at 12.41 eV.", "Up to 8 eV, the mean ε₂ of the transitions between bands has local peaks of 50 at 0.9 eV and 10 at 4.9 eV. For light polarised across c, the ε₂ of the transitions between bands is already over 1 at 0.3 eV, the lowest energy that is looked at, so no onset is given. A clear window, in which it stays under 1 just above the plasmon, is looked for only where the plasmon lies under 5 eV.", "At 633 nm, depending on the polarisation, it reflects 62% across c and 67% along c, a contrast of 5 points.", "Between 0.5 and 5 eV, a small sphere of it in water absorbs with its most prominent peak at 3.44 eV, where its cross-section for each volume is 44 μm² per μm³ and ε is −0.87 + 7.0i for the polarisation that absorbs most. The sphere's plasmon needs ε₁ near −3.5 and a small ε₂.", "From 0.60 eV to 0.70 eV the crystal is hyperbolic: ε₁ is negative for one polarisation and positive for another, and in both larger in size than ε₂. The loss matters least at 0.64 eV, where ε is −90 + 28i across c and 63 + 57i along c. Its lower end is set by the positive ε₁, and just beyond it ε is 51 + 52i along c. Its upper end is set by the positive ε₁, and just beyond it ε is 73 + 76i along c."]}, "run_times": {"this_property": ["r²SCAN single point with independent-particle optics (4 atoms, 810 k-points, 36 empty bands, k·p interpolation between the k-points): 9.3 min on 4 vCPUs (AMD EPYC)."]}}